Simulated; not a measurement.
{"formula": "V4O7F5", "space_group": "P1", "property": "lattice thermal conductivity", "of": {"temperature_K": 300}, "method": {"name": "the phonons' Boltzmann equation with three-phonon, four-phonon and isotope scattering but none by spins, and wave-like tunnelling between branches, on forces from r²SCAN+U", "program": "The DFT code, phono3py 4.13 and FourPhonon 1.3, with our own scripts for the force constants", "known_error": "In our test of r²SCAN near 300 K on 44 crystals that are bonded in three dimensions, it lay typically 13% above single crystals' measured values and 50% above polycrystals', and one in ten was off by a factor of 2. None of those was a metal or a magnet, or held hydrogen."}, "notes": ["The crystal is taken as perfectly ordered, and any mixing of its elements on one kind of site, as in a solid solution, would usually lower the conductivity, and greatly if their masses differ widely.", "The conductivity is a mean over directions, for the perfect lattice as it is at 0 K, whether or not that survives to this temperature.", "The force constants were fitted to the forces in 142 randomly displaced supercells, with Born charges found by perturbation theory with PBEsol+U, on the crystal as relaxed in that, with a U of 2.4 eV on V.", "The forces are those of the antiferromagnetic state that was calculated, at 0 K. Heat that the spins carry is left out, and so is their scattering of phonons. That scattering would lower the lattice's part, above all where the spins are disordered. In our test at 300 K, MnF₂, MnO and MnTe, and NiO and Fe₂O₃ with a U, came out at 0.7 to 1.4 times their measured conductivities, but Cr₂O₃ at 3.4 times.", "The strongest bonds set the cubic forces' share, which says little of a loosely held atom.", "The carriers' medians are weighted by the heat that each mode carries, and that of the free path needn't be the product of the other two. These medians follow whichever modes still carry the heat, so more scattering can raise them.", "Branches are counted from the lowest at each wavevector.", "The phonons' mesh has 405 wavevectors, and a listed mode's share of the heat is that of all its equivalent wavevectors together. The modes nearest Γ also stand for the longer waves that the mesh misses, so their shares, and those of the lowest frequencies, depend on the mesh.", "Tunnelling between branches is in the conductivity, and is left out of the shares of the heat and of the medians.", "An element's sites are numbered in the order in which the structure lists them.", "The heat capacity and the diffusivity too are the vibrations' alone.", "Wavevectors q are in the reciprocal axes of the conventional cell.", "The remaining notes are on the crystal's structure and ground state.", "r²SCAN+U can choose the wrong magnetic order, or give one to a crystal that really has none.", "A U can give moments to a compound with one d electron that really has none, as it does the metal SrVO₃, and VO₂, whose ions really pair."], "caution": "Some of these results are doubtful; see the notes after them.", "values": {"conductivity_W_per_m_K": 3.5, "conductivity_by_axis_W_per_m_K": {"a": 3.3, "b": 3.9, "c": 2.7}, "principal_conductivities_W_per_m_K": [2.5, 3.3, 4.6], "isotopically_pure_conductivity_W_per_m_K": 3.5, "conductivity_in_100_nm_grains_W_per_m_K": 3.1, "conductivity_by_axis_within_one_100_nm_grain_W_per_m_K": {"a": 3.0, "b": 3.4, "c": 2.5}, "frequency_below_which_heat_is_carried_in_100_nm_grains_cm-1": {"50%": 97, "90%": 246}, "percent_of_heat_by_the_lowest_three_branches_in_100_nm_grains": 55, "lattice_thermal_diffusivity_mm2_per_s": 1.4, "isochoric_heat_capacity_MJ_per_m3_K": 2.51, "heat_carriers": {"median_free_path_nm": 6.2, "median_speed_km_per_s": 3.0, "median_lifetime_ps": 2.2, "percent_of_heat_capacity_that_carries_half_the_heat": 2.7}, "frequency_below_which_heat_is_carried_cm-1": {"50%": 89, "90%": 220}, "percent_of_heat_by_frequency_cm-1": {"0 to 50": 20, "50 to 100": 36, "100 to 150": 23, "150 to 200": 9, "200 to 250": 3, "250 to 300": 1, "300 to 350": 1, "350 to 400": 1, "over 400": 5}, "percent_of_heat_by_branch": {"1": 20, "2": 23, "3": 16, "4": 6, "5": 5, "6": 4, "7 to 48": 26}, "modes_that_carry_the_most_heat": [{"branch": 2, "at": "q = (1/9, −1/9, 0)", "equivalent_wavevectors": 2, "frequency_cm-1": 35, "speed_km_per_s": 4.8, "lifetime_ps": 20, "percent_of_heat": 3.0}, {"branch": 3, "at": "q = (0, 1/9, 0)", "equivalent_wavevectors": 2, "frequency_cm-1": 55, "speed_km_per_s": 6.0, "lifetime_ps": 10, "percent_of_heat": 2.4}, {"branch": 3, "at": "q = (0, 0, 1/5)", "equivalent_wavevectors": 2, "frequency_cm-1": 36, "speed_km_per_s": 4.5, "lifetime_ps": 9.7, "percent_of_heat": 1.3}, {"branch": 3, "at": "q = (1/9, −1/9, 1/5)", "equivalent_wavevectors": 2, "frequency_cm-1": 52, "speed_km_per_s": 5.6, "lifetime_ps": 6.4, "percent_of_heat": 1.2}, {"branch": 2, "at": "q = (1/9, 0, 0)", "equivalent_wavevectors": 2, "frequency_cm-1": 30, "speed_km_per_s": 4.0, "lifetime_ps": 11, "percent_of_heat": 1.2}, {"branch": 2, "at": "q = (0, 1/9, −1/5)", "equivalent_wavevectors": 2, "frequency_cm-1": 33, "speed_km_per_s": 3.7, "lifetime_ps": 11, "percent_of_heat": 1.0}, {"branch": 2, "at": "q = (0, 1/9, 0)", "equivalent_wavevectors": 2, "frequency_cm-1": 37, "speed_km_per_s": 4.4, "lifetime_ps": 7.1, "percent_of_heat": 0.9}, {"branch": 3, "at": "q = (1/9, 0, 0)", "equivalent_wavevectors": 2, "frequency_cm-1": 46, "speed_km_per_s": 5.6, "lifetime_ps": 3.8, "percent_of_heat": 0.8}], "heat_capacity_weighted_anharmonic_linewidth_percent_of_frequency": 2.7, "cubic_forces_at_classical_thermal_displacements_percent_of_harmonic": 15, "four_phonon_percent_of_heat_carrying_phonons_scattering": 11, "tunnelling_percent_of_conductivity": 17}, "structure": {"cell": {"a": 5.186, "b": 5.2, "c": 8.892, "alpha": 105.43, "beta": 90.92, "gamma": 119.62}, "sites": [["V", "1a", 0, 0, 0], ["V", "1a", 0.1694, 0.4792, 0.7597], ["V", "1a", 0.4871, 0.9895, 0.4956], ["V", "1a", 0.7583, 0.4908, 0.2599], ["O", "1a", 0.1111, 0.7479, 0.9415], ["O", "1a", 0.1046, 0.7447, 0.3668], ["O", "1a", 0.1527, 0.232, 0.8924], ["O", "1a", 0.6039, 0.7534, 0.4329], ["O", "1a", 0.6355, 0.2365, 0.3873], ["O", "1a", 0.8116, 0.2662, 0.6783], ["O", "1a", 0.8042, 0.2651, 0.1125], ["F", "1a", 0.2792, 0.7938, 0.6567], ["F", "1a", 0.2887, 0.2522, 0.1841], ["F", "1a", 0.3189, 0.2859, 0.609], ["F", "1a", 0.6209, 0.7589, 0.8707], ["F", "1a", 0.7494, 0.7547, 0.1523]], "relaxed_in": "r²SCAN+U (U = 1 eV on V)", "starting_structure": "a calculated one from the Materials Project"}, "ground_state": {"method": "r²SCAN+U", "program": "dft", "energy_above_hull_meV_per_atom": 11, "magnetic_order": "antiferromagnetic"}, "notes_on_the_results": {"notes": ["Those differ slightly, which adds to the error of any difference between the runs, and can by itself fail a check.", "The direction of the lowest principal value lies 25° from the normal to a and b.", "The conductivity would be 12% higher without four-phonon scattering, and 3% lower in the relaxation-time approximation.", "Our own correction for the longest sound waves, which phono3py's mesh samples poorly, gives 9% of the conductivity.", "The grains' walls are taken to scatter every phonon. The conductivity in grains includes 0.60 W/(m K) of tunnelling, which was calculated again with the walls' scattering added to the modes' widths. The values by axis within one grain include tunnelling.", "Tunnelling isn't calculated again for the mean values without four-phonon scattering and with one isotope of each element, but is held at 0.60 W/(m K).", "By the fitted force constants, the lowest optical mode at Γ is 58 cm⁻¹, with 50% of its kinetic energy on F (14% on F4 and 12% on F2) and 48% on O (13% on O6 and 11% on O2); and the lowest mode of the waves that double the cell, at q = (0, 0, 1/2), is 66 cm⁻¹, with 40% of its kinetic energy on V (16% on V2 and 16% on V1), 33% on O and 27% on F (10% on F3). A mode can be low because its atoms are heavy, so these shares needn't show which atom is held most loosely.", "A separate calculation of its harmonic spectrum, by frozen waves, found no imaginary mode at its own wavevectors.", "The remaining notes are on the crystal's structure and ground state.", "Started from a learned potential's guess instead, DFT relaxes the crystal into another form, with space group P1 and 12.17 Å³ per atom, which is 5 meV per atom lower."]}, "run_times": {"this_property": ["Drawing of randomly displaced supercells: 8 s on 4 vCPUs (AMD EPYC).", "r²SCAN+U single point, 144 runs (spin-polarised): from 31 s (96 atoms, 2×2×2 k-mesh) to 12 min (160 atoms, 8 k-points) on 16 vCPUs, summing to 6.0 h.", "r²SCAN+U single point, 2 runs (160 atoms, spin-polarised): 20 min (4 k-points) and 46 min (8 k-points) on 16 vCPUs (Intel Xeon).", "PBEsol+U single point, 4 runs (32 atoms, spin-polarised): from 12 s (30 k-points) to 53 s (128 k-points) on 16 vCPUs (AMD EPYC), summing to 2.0 min.", "PBEsol+U search for the lowest filling of the orbitals (32 atoms, 8 k-points, spin-polarised, light settings): 48 s on 4 vCPUs (AMD EPYC).", "PBEsol+U relaxation (32 atoms, 54 k-points, spin-polarised, 16 steps): 1.9 min on 16 vCPUs (AMD EPYC).", "PBEsol+U single point with band energies, 3 runs (32 atoms, 112 k-points, spin-polarised): from 61 s (bands at 15 k-points) to 2.0 min (bands at 180 k-points) on 16 vCPUs (AMD EPYC), summing to 4.5 min.", "PBEsol+U DFPT permittivity and Born charges with their ground state (32 atoms, 112 k-points, further k-points of its own for the field's response, spin-polarised): 3.0 min on 16 vCPUs (AMD EPYC).", "phono3py and FourPhonon, phonon Boltzmann transport with three-phonon scattering and randomly sampled four-phonon processes, after a fit of force constants to given forces (16 atoms, 405 three-phonon q-points): 39 min on 32 vCPUs (AMD EPYC).", "Together these used 137 vCPU-hours."]}}